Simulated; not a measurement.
{"formula": "Cs2LiNp3S8", "space_group": "P1", "property": "Mössbauer parameters", "of": {"nucleus": "237Np"}, "method": {"name": "r²SCAN+rVV10", "program": "dft", "known_error": "In our tests its isomer shifts missed 6 measured ones by 6 mm/s on average, of a range of 92."}, "notes": ["The parameters are for atoms at rest. They are calculated with harder PAW data than usual. Velocities are for the γ ray of 59.54 keV. The coupling is eQVzz, for the ground level's tabulated quadrupole moment Q of +3886 mb (Stone, IAEA, INDC(NDS)-0833, 2021). A site's number counts its element's sites in the structure's order.", "The isomer shift is against NpAl₂, from the density at the nucleus by a straight line that is fitted to the measured shifts of 6 sites. So few sites, of which only one is in a metal, make the known error itself unsure. The one of Np(VI) was missed by 16 mm/s when it was left out of the fit. We haven't compared this nucleus's calculated couplings with measured ones.", "Spin–orbit coupling is left out, which can move the gradients at and beside Np. In our tests it moved some heavy elements' by next to nothing, and Bi's in Bi₂Se₃ by over half.", "The gradients are those of the magnetic state, whose order, uneven filling of the orbitals or slight distortion can give a site a gradient or an asymmetry that the structure's symmetry forbids.", "The remaining notes are on the crystal's structure and ground state.", "A partly filled 5f shell has several states in r²SCAN, and a calculation can end in one that is up to 0.1 eV per atom above the lowest, with another gap and another ranking of the magnetic orders. An order of the 5f electrons can distort a crystal far more here than it really does: in our tests it strained a cubic one by 3.5%.", "The ground state's moments on neptunium are the spins alone, without the orbital moments that spin–orbit coupling brings. The real moments on neptunium, and their order, may be quite different, or they may vanish.", "r²SCAN puts the filled 5f levels of neptunium too high and the empty ones too low, so the real gap may be much wider than r²SCAN's.", "r²SCAN+rVV10 can choose the wrong magnetic order, or give one to a crystal that really has none."], "values": {"sites": {"Np1": {"isomer_shift_mm_per_s": -5, "quadrupole_coupling_mm_per_s": null}, "Np2": {"isomer_shift_mm_per_s": -17, "quadrupole_coupling_mm_per_s": null}, "Np3": {"isomer_shift_mm_per_s": -5, "quadrupole_coupling_mm_per_s": null}}, "mean_isomer_shift_mm_per_s": -9}, "structure": {"cell": {"a": 7.929, "b": 7.943, "c": 8.476, "alpha": 89.88, "beta": 76.59, "gamma": 60.14}, "sites": [["Cs", "1a", 0, 0, 0], ["Cs", "1a", 0.3147, 0.3442, 0.0047], ["Li", "1a", 0.1508, 0.4243, 0.5098], ["Np", "1a", 0.1635, 0.9187, 0.4909], ["Np", "1a", 0.6594, 0.4224, 0.4969], ["Np", "1a", 0.6595, 0.9181, 0.4971], ["S", "1a", 0.0369, 0.2271, 0.3259], ["S", "1a", 0.0451, 0.7311, 0.3273], ["S", "1a", 0.2739, 0.1076, 0.6649], ["S", "1a", 0.2817, 0.6169, 0.6663], ["S", "1a", 0.5555, 0.7206, 0.3167], ["S", "1a", 0.5658, 0.2249, 0.3267], ["S", "1a", 0.7498, 0.6164, 0.6683], ["S", "1a", 0.7679, 0.1177, 0.6742]], "relaxed_in": "r²SCAN+rVV10", "starting_structure": "a calculated one from the Alexandria database"}, "ground_state": {"method": "r²SCAN+rVV10", "program": "dft", "energy_above_hull_meV_per_atom": 75, "magnetic_order": "ferromagnetic", "kind_of_order_is_decided_in_this_method": false}, "notes_on_the_results": {"notes": ["At Np1 the calculation gives a quadrupole coupling eQVzz of +44.81 mm/s, from Vzz = +22.9 at 65° to its shortest bond (to S) and η = 0.06, with Vzz in 10²¹ V/m².", "At Np2 the calculation gives a quadrupole coupling eQVzz of +35.42 mm/s, from Vzz = +18.1 at 60° to its shortest bond (to S) and η = 0.04, with Vzz in 10²¹ V/m².", "At Np3 the calculation gives a quadrupole coupling eQVzz of +43.02 mm/s, from Vzz = +22.0 at 66° to its shortest bond (to S) and η = 0.22, with Vzz in 10²¹ V/m².", "No quadrupole coupling is given as a value, since the f shell may be partly filled, and this calculation can't be relied on for which of its orbitals are filled.", "No hyperfine field is given, since at Np it usually comes mostly from the 5f electrons' orbital moment, which needs spin–orbit coupling.", "The remaining notes are on the crystal's structure and ground state.", "The crystal's relaxation began in space group R3m with 14 atoms in the primitive cell, and didn't keep that symmetry."]}, "run_times": {"this_property": ["r²SCAN+rVV10 single point with electric field gradients, with its SCF unconverged, 2 runs (28 atoms, 48 k-points, spin-polarised, 800 eV cutoff): 41 min to 2.1 h each on 32 vCPUs (Intel Xeon).", "r²SCAN+rVV10 single point with electric field gradients (28 atoms, 48 k-points, spin-polarised, 800 eV cutoff): 98 min on 32 vCPUs (Intel Xeon).", "Together these used 141 vCPU-hours."]}}